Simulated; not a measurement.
{"series": "The stacking fault on (1 1 0), with a shift of 1/4[1 -1 1] in C11b WSi2, by biaxial strain", "what_changes": "the biaxial strain", "about": "These values are gathered from the members' own records, and the series may have further members that aren't given here. A pair of members is compared in the methods that have both. The methods disagree on it if two put it in opposite orders, each by more than any stated margin, and it's otherwise too close to tell if one is within that margin. Signs are counted likewise. A percentage is null where the mean size is within the margin. Agreement between methods doesn't show that they're right.", "quantities": [{"quantity": "the fault's energy, in mJ/m²", "methods_and_checks": [{"for": ["−2% of biaxial strain", "+2% of biaxial strain"], "about": "r²SCAN relaxed a member in the DFT code, with plane waves and PAW, and any other functional is a single point on that structure, scaled to its own volume but for HSE06 and TASK. The strain lies in the fault's plane, and the crystal is free along the normal. This method missed its check against measurements. On 15 faults in eight ordered metals the median error was 41% (57 mJ/m²), 13 were too high, seven of them twofold or more, and only 52 of 75 pairs were in the right order. The effect of strain or of carriers hasn't been checked against measurements."}, {"for": ["none"], "about": "r²SCAN relaxed a member in the DFT code, with plane waves and PAW, and any other functional is a single point on that structure, scaled to its own volume but for HSE06 and TASK. This method missed its check against measurements. On 15 faults in eight ordered metals the median error was 41% (57 mJ/m²), 13 were too high, seven of them twofold or more, and only 52 of 75 pairs were in the right order."}], "members": [{"member": "−2% of biaxial strain", "r2SCAN": 578.0, "PBEsol": 531.0, "RPBE": 522.0, "LDA": 536.0}, {"member": "none", "r2SCAN": 518.0, "PBEsol": 472.0, "RPBE": 465.0, "LDA": 475.0}, {"member": "+2% of biaxial strain", "r2SCAN": 417.0, "PBEsol": 372.0, "RPBE": 364.0, "LDA": 372.0}], "agreement": {"margin": 2.0, "all methods": {"on_each_member's_sign": {"agree": 3, "disagree": 0}, "on_each_pair's_order": {"agree": 3, "disagree": 0}}, "PBEsol against r2SCAN": {"on_each_member's_sign": {"agree": 3, "disagree": 0}, "on_each_pair's_order": {"agree": 3, "disagree": 0}, "mean_difference": -46.0, "mean_absolute_difference_as_percent_of_the_mean_size": 9.1, "mean_absolute_difference_in_changes_between_members_as_percent_of_their_mean_size": 1.2}, "RPBE against r2SCAN": {"on_each_member's_sign": {"agree": 3, "disagree": 0}, "on_each_pair's_order": {"agree": 3, "disagree": 0}, "mean_difference": -54.0, "mean_absolute_difference_as_percent_of_the_mean_size": 10.7, "mean_absolute_difference_in_changes_between_members_as_percent_of_their_mean_size": 1.9}, "LDA against r2SCAN": {"on_each_member's_sign": {"agree": 3, "disagree": 0}, "on_each_pair's_order": {"agree": 3, "disagree": 0}, "mean_difference": -43.3, "mean_absolute_difference_as_percent_of_the_mean_size": 8.6, "mean_absolute_difference_in_changes_between_members_as_percent_of_their_mean_size": 1.9}}}]}